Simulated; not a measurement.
{"formula": "ZrSb", "space_group": "P6_3/mmc", "property": "electric field gradients and quadrupole couplings", "method": {"name": "r²SCAN+rVV10", "program": "dft", "known_error": "In our tests on 74 crystals, 83 quadrupole couplings of various elements lay typically 10% from the measured ones, and within 25% four times in five, though small ones can be far off."}, "notes": ["The gradients are for atoms at rest. Vzz is the tensor's principal value of largest size. A coupling is the size of eQVzz/h, for the isotope's tabulated quadrupole moment Q (Stone, IAEA, INDC(NDS)-0833, 2021).", "Spin–orbit coupling is left out, which can move the gradients at and beside Sb. In our tests it moved some heavy elements' by next to nothing, and Bi's in Bi₂Se₃ by over half."], "caution": "Some of these results are doubtful; see the notes after them.", "values": {"sites": {"Zr": {"Vzz_1e21_V_per_m2": -10.3, "asymmetry": 0.0, "isotope": "91Zr", "quadrupole_coupling_size_MHz": 43.8, "highest_NQR_line_MHz": 13.1}, "Sb": {"Vzz_1e21_V_per_m2": 2.84, "asymmetry": 0.0, "Vzz_axis": "along c", "isotope": "121Sb", "quadrupole_coupling_size_MHz": 37.3, "highest_NQR_line_MHz": 11.2}}}, "structure": {"cell": {"a": 4.148, "c": 6.785}, "sites": [["Zr", "2a", 0, 0, 0], ["Sb", "2c", "1/3", "2/3", 0.25]], "relaxed_in": "r²SCAN+rVV10", "starting_structure": "a calculated one from the Alexandria database"}, "ground_state": {"method": "r²SCAN+rVV10", "program": "dft", "energy_above_hull_meV_per_atom": 33, "magnetic_order": "none"}, "notes_on_the_results": {"notes": ["By Löwdin's projections, Sb's p orbital along the axis of Vzz holds 1.28 electrons, and the two across it 1.27 each on average. These counts move charge from anions to cations, so they compare only between sites with like neighbours, and to about 0.03 electron. In our tests an imbalance of under 0.2 electron followed the gradient poorly.", "At Zr, a coarser mesh of k-points may change the gradient by up to a quarter, or by 0.04 × 10²¹ V/m² where it is small.", "The remaining notes are on the crystal's structure and ground state.", "The crystal lies 33 meV per atom above another structure of this formula, one from the Materials Project in space group Cmcm."]}, "run_times": {"this_property": ["r²SCAN+rVV10 single point with electric field gradients (4 atoms, 12,393 k-points): 13 s on 16 vCPUs (Intel Xeon).", "r²SCAN+rVV10 single point with electric field gradients (4 atoms, 4,800 k-points): 29 s on 4 vCPUs (Intel Xeon).", "r²SCAN+rVV10 single point (4 atoms, 2,560 k-points): 21 s on 4 vCPUs (Intel Xeon).", "Together these used 6.8 vCPU-minutes."]}}